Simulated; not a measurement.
{"formula": "SrCa3Se4", "space_group": "Cmmm", "property": "spin–orbit splittings at the band edges", "method": {"name": "r²SCAN with spin–orbit coupling", "program": "dft", "known_error": "In our tests on 11 semiconductors with no atom heavier than tellurium, r²SCAN's split-off energies were typically 5% under the measured ones (in Carrier and Wei, arXiv:cond-mat/0403409), while its gaps are usually too narrow, and its spin splittings have had only one test against measurement (Sakano et al., arXiv:1205.3005)."}, "notes": ["The bands, and so the gap, were made self-consistent with spin–orbit coupling, with no atom moved.", "The crystal has an inversion, which with time reversal keeps every level twofold, so no band's spins are split.", "Coordinates of k are in the reciprocal axes of the conventional cell.", "The remaining notes are on the crystal's structure and ground state.", "The gap in r²SCAN+rVV10 is typically 20 to 30% too narrow, by our tests."], "structure": {"cell": {"a": 8.481, "b": 11.99, "c": 4.239}, "sites": [["Sr", "2a", 0, 0, 0], ["Ca", "2b", 0.5, 0, 0], ["Ca", "4f", 0.25, 0.25, 0.5], ["Se", "4h", 0.2589, 0, 0.5], ["Se", "4i", 0, 0.2544, 0]], "relaxed_in": "r²SCAN+rVV10", "starting_structure": "a calculated one from the Alexandria database"}, "values": {"r²SCAN_gap_without_the_coupling_eV": 2.51, "r²SCAN_gap_with_the_coupling_eV": 2.38, "valence_top_at": "Γ", "conduction_bottom_at": "zone-boundary point k = (0, 1, 0.5)", "valence_split_off_energy_eV": 0.4, "valence_spin_splitting_meV": 0, "valence_spin_splitting_coefficient_α_eV_Å": 0, "conduction_spin_splitting_meV": 0, "conduction_spin_splitting_coefficient_α_eV_Å": 0}, "ground_state": {"method": "r²SCAN+rVV10", "program": "dft", "energy_above_hull_meV_per_atom": 12, "magnetic_order": "none"}, "notes_on_the_results": {"notes": ["Without the coupling, the valence edge at Γ has three levels within 9.2 meV. With it, the second pair of levels there lies 5.8 meV lower than the first, and the third 404 meV lower. That fits one threefold level which the crystal field has split, with a split-off energy of 401 meV, though the levels' orbitals weren't examined.", "Without the coupling, the conduction edge isn't a threefold level that lies clear of the other bands, so it gets no split-off energy."]}, "run_times": {"this_property": ["r²SCAN single point, 2 runs (8 atoms): 8 s (54 k-points) and 12 s (225 k-points) on 4 vCPUs (AMD EPYC).", "r²SCAN single point with band energies, 2 runs (8 atoms, 54 k-points): 10 s (bands at 21 k-points) and 12 s (bands at 72 k-points) on 4 vCPUs (AMD EPYC).", "r²SCAN+SOC single point with band energies (8 atoms, 54 k-points, with a search for the band edges over many further k-points): 15 s on 16 vCPUs (AMD EPYC).", "Together these used 6.8 vCPU-minutes."]}}